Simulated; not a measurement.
{"formula": "Na2CmF6", "space_group": "P-3", "property": "band gap", "method": {"name": "HSE06, without phonons or spin–orbit coupling, but for the values that name the coupling", "program": "dft", "known_error": "We have no test on such magnets, and in our tests on four magnetic dioxides of actinides HSE06 missed the measured gap by 0.3 eV on average."}, "notes": ["The least direct gap is taken within one spin.", "HSE06's band edges were sought on its k-mesh, at points where the ground state's bands lie at or near their edges, and where its own levels pointed to a narrower gap. So a place that symmetry doesn't fix is usually taken from those bands, and is only rough.", "That is with the moments along c, and is only an estimate, since a magnet's band edges may be other states in the two methods.", "Coordinates of k are in the reciprocal axes of the conventional cell.", "The remaining notes are on the crystal's structure and ground state.", "Nearly all the compounds of Cm from which the hull is built are copies of like elements' compounds, so a missing competing phase is likelier than usual.", "A partly filled 5f shell has several states in r²SCAN, and a calculation can end in one that is up to 0.1 eV per atom above the lowest, with another gap and another ranking of the magnetic orders.", "The ground state's moments on curium are the spins alone, without the orbital moments that spin–orbit coupling brings. The real moments on curium, and their order, may be quite different, or they may vanish.", "r²SCAN puts the filled 5f levels of curium too high and the empty ones too low, so the real gap may be much wider than r²SCAN's, as it was by 1.5 to 2 eV in our tests of three dioxides.", "r²SCAN can choose the wrong magnetic order, or give one to a crystal that really has none."], "values": {"band_gap_eV": 2.03, "gap_type": "indirect", "valence_top_at": "near k = (0.67, −0.33, 0.17)", "conduction_bottom_at": "A", "least_direct_gap_eV": 2.17, "least_direct_gap_at": "A", "band_gap_with_spin_orbit_eV": 2.03}, "structure": {"cell": {"a": 6.021, "c": 7.085}, "sites": [["Na", "1a", 0, 0, 0], ["Na", "1b", 0, 0, 0.5], ["Na", "2d", "1/3", "2/3", 0.1335], ["Cm", "2d", "1/3", "2/3", 0.6474], ["F", "6g", 0.0723, 0.3879, 0.391], ["F", "6g", 0.0847, 0.3781, 0.8529]], "relaxed_in": "r²SCAN", "starting_structure": "a guess, made by putting other elements into another crystal's structure, with its cell estimated from like compounds, by learned potentials and a fit to DFT's volumes"}, "ground_state": {"method": "r²SCAN", "program": "dft", "energy_above_hull_meV_per_atom": 0, "band_gap_eV": 0.26, "band_gap_with_spin_orbit_eV": 0.26, "magnetic_order": "ferromagnetic"}, "notes_on_the_results": {"notes": ["Both edges belong to the majority spin.", "Spin–orbit coupling doesn't change the gap in r²SCAN on this structure, and so is taken not to change HSE06's.", "The coupling changes the ground state's gap by at most a third, and on average narrows its direct gaps by under a third of the least one, so the bands are taken not to be inverted by it."]}, "run_times": {"this_property": ["HSE06 single point with band energies, 2 runs (18 atoms, 36 k-points, bands at 3 k-points, spin-polarised): 2.5 min each on 16 vCPUs (Intel Xeon).", "PBEsol+U single point, 2 runs (18 atoms, 18 k-points, spin-polarised): 13 to 16 s each on 4 vCPUs (Intel Xeon).", "PBEsol+U search for the lowest filling of the orbitals (18 atoms, 18 k-points, spin-polarised, light settings): 45 s on 4 vCPUs (Intel Xeon).", "Together these used 84 vCPU-minutes."]}}